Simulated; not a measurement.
{"material": "amorphous Ga₆₅In₂₇Zn₈ oxide", "nominal_atomic_percent": {"Ga": 26.42, "In": 10.98, "O": 59.35, "Zn": 3.25}, "how_its_cells_were_made": "The learned potential PET-MAD-S 1.6 cooled 6 melts of about 101 atoms (starting temperature 2900 to 3600 K) at 65 to 79 K/ps, with its pressure corrected to DFT's, to 45% of their starting temperature, and then to 300 K in a few ps. VASP, in r²SCAN+rVV10 without spin, then relaxed each glass's atoms and volume at 0 K. Springs kept the hot anions from pairing. So fast a quench leaves more disorder than a real glass has, and the composition may really crystallise or unmix.", "cell": "Number 4 of 6. One cell's values scatter about the glass's.", "atoms_in_the_cell": {"Ga": 27, "In": 11, "O": 60, "Zn": 3}, "structure": {"method": "A learned potential's quench, last relaxed in r²SCAN+rVV10 by our DFT code.", "cubic_cell_side_angstrom": 10.765, "positions_angstrom": {"Ga": [[3.63, 6.68, 6.69], [10.31, 9.77, 3.51], [9.7, 2.48, 1.93], [3.84, 4.05, 0.28], [6.92, 3.3, 10.44], [9.59, 10.7, 8.47], [0.11, 10.58, 0.61], [2.95, 9.49, 10.65], [7.81, 0.48, 0.55], [6.72, 9.49, 8.92], [6.05, 2.98, 2.53], [10.1, 5.9, 6.81], [2.51, 6.69, 0.48], [9.75, 7.66, 1.18], [0.61, 4.88, 1.74], [9.59, 1.4, 6.04], [5.21, 4.24, 8.03], [7.56, 6.59, 7.61], [4.65, 0.1, 4.35], [8.87, 7.03, 4.31], [5.71, 7.55, 4.25], [9.84, 2.52, 9.44], [5.13, 6.92, 9.45], [2.26, 1.59, 5.87], [7.73, 9.51, 6.0], [7.38, 5.74, 2.01], [2.67, 9.45, 2.67]], "In": [[3.71, 9.65, 7.38], [1.43, 7.17, 4.78], [5.71, 8.85, 1.52], [4.38, 4.28, 5.03], [4.65, 1.1, 9.93], [0.38, 7.94, 8.94], [0.99, 3.83, 4.54], [1.6, 4.34, 7.82], [7.56, 0.66, 3.73], [9.5, 5.27, 10.16], [2.67, 1.92, 2.09]], "O": [[9.51, 8.17, 2.9], [7.43, 8.1, 4.8], [3.62, 5.12, 7.82], [1.87, 10.41, 1.12], [3.61, 0.34, 5.93], [2.95, 2.26, 10.66], [9.74, 4.23, 1.23], [4.72, 9.07, 3.62], [8.03, 2.36, 2.67], [8.09, 2.28, 5.41], [10.16, 0.35, 2.22], [10.24, 7.25, 5.51], [2.27, 4.89, 0.95], [10.0, 1.7, 7.82], [0.98, 6.35, 7.73], [8.15, 10.36, 9.71], [6.29, 10.61, 5.38], [6.11, 8.29, 10.22], [3.22, 8.07, 1.55], [0.29, 3.91, 9.46], [4.19, 5.91, 10.62], [5.54, 3.17, 6.62], [0.77, 2.9, 2.49], [2.28, 7.95, 9.87], [8.34, 6.6, 0.65], [2.32, 2.4, 7.55], [10.28, 8.95, 0.0], [0.37, 6.5, 0.59], [4.48, 7.81, 7.99], [5.12, 6.37, 5.51], [6.28, 5.71, 8.58], [4.28, 3.26, 1.91], [7.29, 8.41, 7.51], [1.21, 8.97, 3.68], [9.16, 10.42, 4.79], [2.6, 5.48, 5.41], [2.75, 8.2, 6.09], [4.51, 10.25, 0.55], [6.66, 4.27, 1.19], [8.43, 5.47, 3.5], [2.87, 2.85, 4.59], [0.02, 4.25, 6.32], [9.26, 6.56, 8.51], [6.07, 4.21, 3.91], [6.12, 7.04, 2.5], [5.62, 1.37, 3.38], [2.95, 10.59, 9.09], [6.4, 1.62, 0.25], [8.28, 3.69, 9.32], [5.56, 0.04, 8.28], [10.64, 9.45, 7.73], [8.25, 5.62, 6.23], [0.73, 5.6, 3.43], [9.1, 1.8, 0.29], [0.19, 0.76, 9.83], [0.5, 1.64, 5.23], [5.15, 3.37, 9.66], [7.37, 10.14, 1.93], [3.07, 0.35, 3.32], [8.22, 0.16, 7.09]], "Zn": [[7.74, 4.15, 4.95], [1.82, 1.47, 9.14], [6.56, 1.44, 6.64]]}}, "density": {"method": "The volume that VASP's r²SCAN+rVV10 gave after the learned potential's quench.", "known_error": "It was 4% from the measured density (root mean square) in 45 oxide glasses and dense films.", "g_per_cm3": 5.73}, "thermal_conductivity": {"method": "Calculated by the harmonic theory of Allen and Feldman, in r²SCAN+rVV10 without spin, by our plane-wave PAW DFT code. That relaxed the cell's atoms again at its volume, to 0.003 eV/Å, and found its force constants by perturbation theory, at 500 eV and Γ. They were interpolated to 4×4×4 wavevectors, with the long-ranged forces of the Born charges. A mode's diffusivity sums its couplings to the others by the heat flux, and we gave that sum's delta function a Gaussian's standard deviation of 1 meV, which is four spacings of the lower half of the modes. The modes have Bose–Einstein statistics, and the structure is frozen at every temperature. Anharmonicity, the long free paths of sound waves, any electrons' heat and a film's interfaces are left out.", "known_error": "It usually reads low, and it failed its check on films. For about 55 bulk oxide glasses at room temperature, it gave a median 0.8 of the measured value, and 0.65 to 1.1 for eight in ten. About a quarter of those were measured as diffusivities, which we multiplied by our own heat capacities. For 19 oxide and nitride films the median was 0.8 too, but that range was 0.5 to 1.6, and it predicted the changes between one laboratory's films no better than assuming none. In–Zn and In–Ga–Zn oxides read 0.45 to 0.75, and no oxide of Hf or Zr could be checked. Other temperatures are nearly unchecked, and the cold values can be much lower still, as Si₃N₄'s was at 100 K.", "at_300_k_w_per_m_k": 0.819, "along_x_y_and_z_at_300_k_w_per_m_k": [0.815, 0.828, 0.813], "by_temperature_w_per_m_k": {"100 K": 0.464, "150 K": 0.609, "200 K": 0.706, "250 K": 0.772, "300 K": 0.819, "400 K": 0.876, "500 K": 0.908, "600 K": 0.927}}, "dielectric_response": {"method": "Perturbation theory in r²SCAN+rVV10 by our DFT code, on a shifted 2×2×2 mesh, with the ions' part from the harmonic modes at Γ. One soft mode can dominate that part in a cell.", "known_error": "These weren't themselves checked against measurements. In 356 oxide cells both constants were a median 2% above those of a method in VASP, whose static constant erred by about 25% against measured oxides. That one was 1.6 to 1.8 times too high for five of nine films with much La or Zr, and only 0.4 to 0.6 of the four highest measured constants, those of Nb₂O₅, SrTa₂O₆, LaLuO₃ and a bismuth borate.", "electronic_dielectric_constant": 3.86, "static_dielectric_constant": 13.6, "mean_born_charges_e": {"Ga": 2.93, "In": 3.21, "O": -2.02, "Zn": 2.23}}, "run_times": ["r²SCAN+rVV10 relaxation, perturbation theory with a field and Allen–Feldman sums in our DFT code (101 atoms): 716 s on 16 vCPUs (AMD EPYC)."]}